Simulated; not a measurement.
{"material": "amorphous Si₅₁B₃₁Al₁₈ oxide", "nominal_atomic_percent": {"Al": 6.53, "B": 11.25, "O": 63.7, "Si": 18.51}, "how_its_cells_were_made": "The learned potential PET-MAD-S 1.6 cooled 6 melts of about 101 atoms (starting temperature 4300 to 4500 K) at 120 K/ps, with its pressure corrected to DFT's, to 45% of their starting temperature, and then to 300 K in a few ps. VASP, in r²SCAN+rVV10 without spin, then relaxed each glass's atoms and volume at 0 K. Springs kept the hot anions from pairing. So fast a quench leaves more disorder than a real glass has, and the composition may really crystallise or unmix.", "cells": 6, "density": {"method": "The volume that VASP's r²SCAN+rVV10 gave after the learned potential's quench.", "known_error": "It was 4% from the measured density (root mean square) in 45 oxide glasses and dense films.", "g_per_cm3": 2.16}, "thermal_conductivity": {"method": "Calculated by the harmonic theory of Allen and Feldman, in r²SCAN+rVV10 without spin, by our plane-wave PAW DFT code. That relaxed each cell's atoms again at its volume, to 0.003 eV/Å, and found its force constants by perturbation theory, at 500 eV and Γ. They were interpolated to 4×4×4 wavevectors, with the long-ranged forces of the Born charges. A mode's diffusivity sums its couplings to the others by the heat flux, and we gave that sum's delta function a Gaussian's standard deviation of 1.6 to 1.7 meV, which is four spacings of the lower half of the modes. The modes have Bose–Einstein statistics, and the structure is frozen at every temperature. Anharmonicity, the long free paths of sound waves, any electrons' heat and a film's interfaces are left out.", "known_error": "It usually reads low, and it failed its check on films. For about 55 bulk oxide glasses at room temperature, it gave a median 0.8 of the measured value, and 0.65 to 1.1 for eight in ten. About a quarter of those were measured as diffusivities, which we multiplied by our own heat capacities. For 19 oxide and nitride films the median was 0.8 too, but that range was 0.5 to 1.6, and it predicted the changes between one laboratory's films no better than assuming none. In–Zn and In–Ga–Zn oxides read 0.45 to 0.75, and no oxide of Hf or Zr could be checked. Other temperatures are nearly unchecked, and the cold values can be much lower still, as Si₃N₄'s was at 100 K.", "numerical_tests": "In tests on three to fourteen oxide cells each, other k-points, a higher cutoff or HSE06 moved the value at 300 K by under 2%. Twice the atoms moved Al₂O₃'s by 2%, and SiO₂'s by −1 ± 8%. VASP's force constants, with our own sum, agreed within 3% in two cells.", "cautions": ["Some of these results are doubtful; see the notes after them."], "at_300_k_w_per_m_k": 0.764, "its_standard_error_over_the_cells": 0.02, "by_cell_at_300_k_w_per_m_k": {"1": 0.763, "2": 0.838, "3": 0.696, "4": 0.717, "5": 0.765, "6": 0.809}, "thermal_diffusivity_at_300_k_mm2_per_s": 0.454, "by_temperature_w_per_m_k": {"100 K": 0.383, "150 K": 0.527, "200 K": 0.63, "250 K": 0.706, "300 K": 0.764, "400 K": 0.846, "500 K": 0.898, "600 K": 0.933}, "notes_on_the_results": {"cautions": ["In cells 3 and 6, some interpolated modes away from Γ are imaginary, and are left out."]}}, "minimum_thermal_conductivity": {"method": "Cahill and Pohl's formula, for comparison, with the speeds of sound from Voigt's averages of VASP's r²SCAN+rVV10 elastic constants. For those a learned potential proposed how the ions follow a strain.", "known_error": "For about 75 oxides and nitrides, the value at 300 K was a median 1.0 times the measured one, and 0.7 to 1.6 for eight in ten. Such cells' Young's moduli average about a fifth under the measured ones, so the speeds are probably a tenth low.", "longitudinal_and_transverse_speeds_km_per_s": [5.37, 3.14], "at_300_k_w_per_m_k": 0.97, "at_high_temperature_w_per_m_k": 1.1}, "thermodynamics": {"method": "Our harmonic sums over the same r²SCAN+rVV10 modes of our DFT code, at constant volume.", "known_error": "They weren't checked against measurements. They leave out anharmonicity, expansion, the glass transition and the configurational entropy.", "heat_capacity_j_per_g_k": {"100 K": 0.283, "150 K": 0.437, "200 K": 0.569, "250 K": 0.683, "300 K": 0.78, "400 K": 0.931, "500 K": 1.04, "600 K": 1.11}, "vibrational_entropy_at_300_k_j_per_k_and_mole_of_atoms": 13.9, "zero_point_energy_mev_per_atom": 110.0}, "vibrations": {"method": "Our sums over the same harmonic r²SCAN+rVV10 modes and Allen–Feldman diffusivities of our DFT code, with the cells pooled. A participation ratio is 1 where all atoms share a mode's energy equally.", "known_error": "They weren't checked against measurements. In four cells of various glasses, VASP's wavenumbers agreed within about 5 cm⁻¹ (root mean square). So small a cell describes the lowest band poorly, and overstates a localised mode's participation ratio.", "columns": ["per cent of the modes", "their mean diffusivity in mm²/s", "per cent of the conductivity at 300 K", "their mean participation ratio at Γ", "per cent of the infrared intensity at Γ, by the Born charges of every cell"], "by_wavenumber_per_cm": {"0 to 100": [6.4, 0.81, 19.7, 0.47, 0.1], "100 to 200": [11.4, 0.63, 26.5, 0.44, 0.3], "200 to 300": [11.0, 0.512, 19.1, 0.43, 1.1], "300 to 400": [11.6, 0.397, 14.1, 0.44, 3.5], "400 to 500": [9.6, 0.316, 8.1, 0.42, 6.5], "500 to 600": [6.5, 0.256, 3.7, 0.35, 3.4], "600 to 700": [7.6, 0.264, 3.6, 0.27, 4.7], "700 to 800": [7.0, 0.265, 2.7, 0.29, 6.1], "800 to 900": [5.3, 0.137, 0.8, 0.19, 5.8], "900 to 1000": [3.7, 0.073, 0.2, 0.11, 5.9], "1000 to 1100": [6.2, 0.135, 0.5, 0.14, 21.6], "1100 to 1200": [5.8, 0.227, 0.6, 0.17, 14.9], "1200 to 1300": [2.4, 0.141, 0.1, 0.1, 6.0], "1300 to 1400": [2.2, 0.135, 0.1, 0.07, 8.5], "1400 to 1500": [2.4, 0.161, 0.1, 0.06, 8.4], "1500 to 1600": [0.9, 0.158, 0.0, 0.04, 2.9], "1600 to 1700": [0.1, 0.028, 0.0, 0.02, 0.2]}}, "dielectric_response": {"method": "Perturbation theory in r²SCAN+rVV10 by our DFT code, on a shifted 2×2×2 mesh, with the ions' part from the harmonic modes at Γ. One soft mode can dominate that part in a cell, so these are medians over every cell.", "known_error": "These weren't themselves checked against measurements. In 356 oxide cells both constants were a median 2% above those of a method in VASP, whose static constant erred by about 25% against measured oxides. That one was 1.6 to 1.8 times too high for five of nine films with much La or Zr, and only 0.4 to 0.6 of the four highest measured constants, those of Nb₂O₅, SrTa₂O₆, LaLuO₃ and a bismuth borate.", "electronic_dielectric_constant": 2.18, "static_dielectric_constant": 3.99, "mean_born_charges_e": {"Al": 2.68, "B": 2.18, "O": -1.58, "Si": 3.18}}, "run_times": ["r²SCAN+rVV10 relaxation, perturbation theory with a field and Allen–Feldman sums in our DFT code, 6 runs (99 to 102 atoms): 387 to 453 s each on 16 vCPUs (AMD EPYC)."]}